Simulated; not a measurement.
{"formula": "Ti6CoPd5", "space_group": "C2/m", "property": "altermagnetism and spin splitting", "method": {"name": "r²SCAN", "program": "dft", "known_error": "Its classing of a given order agreed with a second analysis for all 137 antiferromagnets in our tests, so it is as sure as the calculated order and structure."}, "notes": ["The remaining notes are on the crystal's structure and ground state.", "r²SCAN puts the magnetic metals Cr, Fe and Co too low in energy beside many of their compounds, so one that has been made can seem unstable, most of all where that element is among its competing phases.", "r²SCAN can give a metal moments that are too large, or that the real one lacks, and can choose the wrong order."], "caution": "The crystal's structure or ground state is in some doubt; see the notes after the results.", "structure": {"cell": {"a": 13.801, "b": 5.797, "c": 4.623, "beta": 99.18}, "sites": [["Ti", "4g", 0, 0.2386, 0], ["Ti", "8j", 0.1552, 0.2412, 0.6981], ["Co", "2c", 0, 0, 0.5], ["Pd", "2d", 0, 0.5, 0.5], ["Pd", "4i", 0.1805, 0, 0.2218], ["Pd", "4i", 0.3253, 0, 0.7847]], "relaxed_in": "r²SCAN", "starting_structure": "a calculated one from the Alexandria database"}, "values": {"is_altermagnet": false, "largest_spin_moment_within_a_sphere_μB": 1.49}, "ground_state": {"method": "r²SCAN", "program": "dft", "energy_above_hull_meV_per_atom": 47, "magnetic_order": "antiferromagnetic", "kind_of_order_is_decided_in_this_method": false}, "notes_on_the_results": {"notes": ["In the calculated order, spins are opposed in all of the Co–Ti1 pairs at 2.69 Å and in none of the Ti1–Ti1 pairs at 2.77 Å. An element's sites are numbered as they come in the structure. The real crystal's pattern can be another.", "It isn't an altermagnet, since a translation takes one spin's atoms to the other's, which makes the two spins' bands the same at every k-point. None of the orders that were searched is one.", "The remaining notes are on the crystal's structure and ground state.", "The magnetic order is undecided, since the lowest states are too close to rank with confidence."]}}